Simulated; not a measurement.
{"material": "amorphous SiO₂/largely crystalline HfO₂ with an oxide layer of 75% Zr and 25% Sr", "family": "dipole layers between amorphous silica and largely crystalline hafnia", "design": {"dopant": "Sr", "codopant": "Zr", "share": 75}, "added_cations_1e14_per_cm2": {"Sr": 1.81, "Zr": 5.44}, "method": "Learned potentials made this structure. NEP89 quenched the two films, and PET-MAD relaxed them, and then, with every mass set to 25 u, melted the middle of the stack at 5000 K, held it at 3200 K for 4.5 ps, cooled it to 1400 K in 9 ps and then to 100 K, and relaxed it. r²SCAN at 500 eV (PAW, Γ point, dipole correction) then relaxed it for up to 12 steps, towards 0.12 eV/Å. Atoms tagged 0 stayed where the potentials put them, and those tagged 2 moved as one body. The undoped stacks' and crystalline oxides' values were calculated beforehand in the DFT code, with the same PAW files. A threshold shift is the vacuum step of a blank, which is the same stack with a layer of HfO₂, less this stack's.", "check_against_measurements": "This method missed its check: for six elements, differences between mean shifts were 0.32 V off, where 0.25 was allowed and predicting no change gives 0.44. That supports a large change's direction, and not its size. The other quantities are unchecked. Measured with Sr alone, in other stacks: the most negative of five caps of unknown dose (Kirsch et al., Applied Physics Letters, 2008), whose shifts were 0.25 to 0.6 V in size (Sivasubramani et al., VLSI Symposium 2007). No measured shift was compared for Zr.", "limits": "There is no silicon channel, gate metal or fixed charge, and the layer was put at the interface by hand. The potentials have no explicit long-range electrostatics. PET-MAD's energies favour large dipoles more than r²SCAN's do, so it probably exaggerates differences between layers. The slab's free faces can set its gap. The melt's height is fixed by an assumed volume for each oxide, which the added thickness mostly repeats.", "note": "This is one small glass. Its step scatters from glass to glass by 0.6 to 1.2 V, depending on the layer, so only the mean of many is a prediction. A state's shares are as the DFT code divides it among the atoms, and another division would give other shares.", "zero_of_the_shifts": "The blank only adds HfO₂ to HfO₂, which should shift nothing, yet its vacuum step lies 0.26 ± 0.05 V from that of the stack with no layer, for an unknown cause. So the zero of these shifts is unsure by about that much, and those from the blank were mostly more negative than the measured ones.", "threshold_shift_of_all_cells_V": {"mean": -0.429, "standard_error": 0.064, "cells": 127, "mean_from_the_stack_with_no_layer": -0.161}, "r2SCAN": {"vacuum_step_hafnia_less_silica_eV": -1.402, "slab_gap_eV": 3.851, "highest_filled_state_shares": {"O": 0.95, "Si": 0.0, "Hf": 0.05, "Zr": 0.0, "Sr": 0.0}, "lowest_empty_state_shares": {"O": 0.38, "Si": 0.0, "Hf": 0.31, "Zr": 0.31, "Sr": 0.0}, "threshold_shift_V": -0.215, "largest_force_left_eV_per_angstrom": 0.104, "dopants": {"Sr": {"effective_coordination_number": 6.07, "oxygen_bond_angstrom": 2.557, "share_of_its_oxygens_on_Si": 0.38, "share_of_its_oxygens_on_Hf": 0.69}, "Zr": {"effective_coordination_number": 5.0, "oxygen_bond_angstrom": 2.058, "share_of_its_oxygens_on_Si": 0.31, "share_of_its_oxygens_on_Hf": 0.72}}, "Si_O_Si_bridges": 42, "oxygens_on_one_Si": 12, "O_O_bonds": 0}, "structure_from_the_learned_potentials": {"cell_angstrom": [10.5, 10.5, 29.0], "elements": "O O O O Si O Si O O O O O Si O O Si Si Si O Si Si O O O Si O Si O O Si O O O Si O O O O O Si Si O O Si O O O O O Si Si O O O O O O Si Si O Si O O O Si Si O O Si O O Si O O Hf Hf O O O O O O O O O Hf Hf O Hf O Hf Hf Hf Hf O O Hf O Hf O O O O O O O O Hf Hf O Hf Hf Hf O O O Hf O O O O O O Hf O Hf O O O O O O Hf Hf O O O Hf O O O O Hf Hf O O O O Zr O O O O O Zr O O Zr O O O Sr Sr Zr Zr Zr", "tags": "1011000011011110101110010000111011011111000100010111010000001110010100101121121211222112121112222122121112122222112222212112111112122121111222121111111111111111111111", "positions_angstrom": [[5.18, 5.855, 10.268], [8.443, 6.073, 7.824], [6.969, 6.196, 12.268], [5.072, 9.986, 11.979], [9.724, 2.888, 8.305], [2.887, 0.908, 8.01], [4.263, 3.494, 6.977], [10.034, 6.24, 5.814], [0.676, 8.664, 10.177], [3.048, 7.443, 13.555], [4.219, 4.968, 6.311], [9.471, 6.562, 10.341], [3.651, 1.76, 9.221], [5.982, 9.651, 14.521], [0.93, 6.829, 12.022], [7.697, 0.242, 5.835], [2.312, 3.56, 11.174], [8.454, 5.959, 6.191], [7.022, 1.154, 11.617], [2.32, 7.774, 12.168], [7.404, 5.949, 13.815], [3.634, 6.554, 8.172], [2.22, 6.694, 6.008], [0.076, 0.772, 11.533], [1.938, 1.7, 6.923], [7.77, 4.581, 5.6], [6.352, 8.117, 6.094], [4.83, 7.526, 5.95], [7.581, 4.885, 10.011], [5.959, 0.254, 10.82], [9.044, 2.858, 12.363], [3.028, 2.708, 6.221], [8.92, 8.843, 8.969], [8.878, 5.488, 9.267], [8.655, 2.882, 7.118], [9.367, 2.058, 9.672], [3.497, 10.278, 14.204], [1.761, 10.336, 16.231], [2.764, 2.153, 10.515], [9.981, 2.241, 11.182], [7.491, 9.409, 8.478], [9.236, 10.458, 5.391], [0.541, 7.594, 7.909], [0.151, 9.988, 12.512], [6.641, 9.567, 5.362], [3.904, 3.24, 8.57], [10.012, 4.357, 8.94], [6.708, 9.711, 9.844], [6.643, 8.289, 7.677], [3.656, 6.195, 9.834], [6.392, 5.165, 11.11], [1.644, 9.273, 12.464], [7.672, 0.173, 7.469], [9.593, 8.768, 12.111], [0.144, 10.117, 7.676], [0.609, 8.67, 5.508], [5.844, 3.1, 6.806], [0.024, 8.908, 8.757], [0.727, 7.261, 6.308], [7.322, 1.73, 5.283], [10.295, 7.654, 11.162], [2.722, 4.914, 10.343], [3.15, 7.455, 10.788], [1.306, 0.767, 5.751], [0.179, 10.134, 6.046], [4.957, 10.441, 13.544], [0.671, 2.4, 7.724], [7.162, 4.412, 14.308], [3.73, 6.478, 6.575], [7.495, 7.1, 5.548], [4.958, 1.022, 9.769], [7.357, 3.101, 6.189], [2.093, 6.194, 18.264], [10.263, 0.023, 13.979], [7.405, 7.145, 23.289], [2.854, 1.275, 17.202], [8.493, 8.507, 15.906], [8.552, 1.895, 23.717], [2.472, 8.376, 19.474], [8.879, 3.647, 21.904], [6.869, 5.313, 19.498], [6.097, 7.277, 17.758], [3.302, 5.392, 23.715], [0.905, 3.642, 21.711], [0.866, 8.895, 23.67], [2.131, 10.38, 19.951], [1.316, 2.91, 19.721], [8.554, 8.893, 23.717], [5.101, 3.959, 19.18], [6.153, 3.647, 21.704], [3.904, 7.18, 18.499], [6.567, 1.541, 16.696], [9.632, 6.6, 16.097], [7.405, 3.645, 23.291], [3.308, 8.899, 23.714], [6.112, 8.897, 23.658], [4.744, 8.897, 22.184], [0.57, 3.778, 18.013], [9.996, 8.896, 22.195], [3.307, 1.896, 23.713], [6.341, 3.435, 17.51], [3.624, 3.645, 21.896], [0.715, 5.342, 15.727], [2.28, 2.806, 15.806], [3.875, 8.056, 16.603], [3.628, 7.146, 21.904], [7.464, 1.782, 15.021], [4.744, 1.897, 22.184], [7.408, 0.144, 23.29], [0.863, 1.897, 23.672], [9.996, 1.896, 22.196], [2.158, 3.644, 23.294], [5.842, 0.113, 19.424], [0.672, 3.404, 11.219], [8.877, 7.148, 21.899], [6.107, 5.396, 23.661], [2.158, 7.145, 23.295], [6.154, 7.144, 21.702], [0.906, 7.148, 21.71], [4.432, 5.273, 17.516], [3.627, 0.148, 21.897], [9.908, 7.295, 17.963], [6.182, 10.122, 17.349], [2.162, 0.145, 23.296], [3.081, 3.186, 18.439], [6.506, 8.551, 16.083], [9.423, 0.287, 17.33], [9.96, 1.941, 20.083], [5.194, 2.018, 19.995], [0.86, 5.4, 23.662], [4.657, 4.347, 15.063], [8.55, 5.398, 23.714], [4.741, 5.395, 22.186], [2.047, 4.542, 17.027], [6.112, 1.898, 23.658], [10.443, 9.168, 20.004], [10.235, 5.462, 20.125], [9.14, 0.178, 19.231], [5.119, 8.586, 19.9], [8.88, 0.145, 21.904], [0.906, 0.144, 21.715], [6.155, 0.145, 21.704], [6.131, 5.146, 16.301], [9.992, 5.399, 22.19], [2.513, 1.754, 20.664], [1.28, 1.024, 18.584], [7.439, 1.304, 18.775], [4.386, 5.643, 20.039], [6.848, 7.31, 19.689], [8.968, 6.298, 14.076], [7.664, 9.256, 19.622], [2.695, 3.612, 12.766], [0.698, 8.083, 15.458], [4.614, 1.644, 16.218], [3.764, 2.842, 14.401], [6.438, 6.763, 14.924], [8.138, 5.426, 16.728], [10.217, 9.816, 15.809], [5.173, 1.596, 13.525], [3.811, 0.188, 18.683], [6.028, 3.798, 11.86], [0.249, 4.728, 13.385], [8.691, 3.964, 18.793], [0.656, 7.146, 19.453], [7.121, 2.553, 13.087], [2.673, 8.677, 15.163]]}, "structure_after_r2SCAN": {"cell_angstrom": [10.5, 10.5, 29.0], "elements": "O O O O Si O Si O O O O O Si O O Si Si Si O Si Si O O O Si O Si O O Si O O O Si O O O O O Si Si O O Si O O O O O Si Si O O O O O O Si Si O Si O O O Si Si O O Si O O Si O O Hf Hf O O O O O O O O O Hf Hf O Hf O Hf Hf Hf Hf O O Hf O Hf O O O O O O O O Hf Hf O Hf Hf Hf O O O Hf O O O O O O Hf O Hf O O O O O O Hf Hf O O O Hf O O O O Hf Hf O O O O Zr O O O O O Zr O O Zr O O O Sr Sr Zr Zr Zr", "tags": "1011000011011110101110010000111011011111000100010111010000001110010100101121121211222112121112222122121112122222112222212112111112122121111222121111111111111111111111", "positions_angstrom": [[5.143, 5.801, 10.174], [8.443, 6.073, 7.824], [6.928, 6.214, 12.092], [4.981, 10.061, 11.832], [9.724, 2.888, 8.305], [2.887, 0.908, 8.01], [4.263, 3.494, 6.977], [10.034, 6.24, 5.814], [0.664, 8.621, 10.174], [3.096, 7.447, 13.457], [4.219, 4.968, 6.311], [9.426, 6.527, 10.356], [3.684, 1.751, 9.192], [5.947, 9.725, 14.311], [0.926, 6.797, 11.987], [7.697, 0.242, 5.835], [2.303, 3.55, 11.072], [8.454, 5.959, 6.191], [7.045, 1.144, 11.525], [2.312, 7.74, 12.1], [7.407, 5.986, 13.619], [3.634, 6.554, 8.172], [2.22, 6.694, 6.008], [0.114, 0.702, 11.358], [1.938, 1.7, 6.923], [7.77, 4.581, 5.6], [6.352, 8.117, 6.094], [4.83, 7.526, 5.95], [7.557, 4.815, 9.934], [5.965, 0.27, 10.732], [9.083, 2.799, 12.279], [3.028, 2.708, 6.221], [8.921, 8.841, 8.964], [8.862, 5.468, 9.255], [8.655, 2.882, 7.118], [9.31, 2.023, 9.615], [3.446, 10.415, 14.053], [1.699, 10.401, 16.041], [2.852, 2.127, 10.525], [9.992, 2.171, 11.089], [7.491, 9.409, 8.478], [9.236, 10.458, 5.391], [0.541, 7.594, 7.909], [0.153, 9.977, 12.411], [6.641, 9.567, 5.362], [3.904, 3.24, 8.57], [10.012, 4.357, 8.94], [6.703, 9.662, 9.84], [6.643, 8.289, 7.677], [3.625, 6.172, 9.787], [6.355, 5.13, 11.002], [1.642, 9.245, 12.427], [7.672, 0.173, 7.469], [9.583, 8.754, 12.086], [0.144, 10.117, 7.676], [0.609, 8.67, 5.508], [5.844, 3.1, 6.806], [0.024, 8.908, 8.757], [0.727, 7.261, 6.308], [7.322, 1.73, 5.283], [10.268, 7.616, 11.158], [2.661, 4.903, 10.234], [3.135, 7.435, 10.725], [1.306, 0.767, 5.751], [0.179, 10.134, 6.046], [4.902, 10.531, 13.385], [0.671, 2.4, 7.724], [7.203, 4.452, 14.129], [3.73, 6.478, 6.575], [7.495, 7.1, 5.548], [5.038, 1.045, 9.631], [7.357, 3.101, 6.189], [2.064, 6.257, 18.04], [10.264, 0.14, 13.819], [7.336, 7.228, 22.989], [2.812, 1.36, 16.937], [8.466, 8.588, 15.645], [8.484, 1.978, 23.417], [2.403, 8.467, 19.2], [8.81, 3.729, 21.604], [6.857, 5.381, 19.204], [6.068, 7.307, 17.457], [3.234, 5.474, 23.415], [0.836, 3.725, 21.412], [0.797, 8.977, 23.37], [2.077, 10.477, 19.669], [1.268, 3.003, 19.438], [8.485, 8.976, 23.418], [5.058, 4.017, 18.92], [6.084, 3.73, 21.405], [3.846, 7.272, 18.246], [6.545, 1.608, 16.5], [9.636, 6.697, 15.826], [7.336, 3.728, 22.991], [3.24, 8.981, 23.414], [6.043, 8.979, 23.359], [4.676, 8.98, 21.884], [0.55, 3.861, 17.72], [9.927, 8.978, 21.895], [3.239, 1.978, 23.413], [6.321, 3.517, 17.275], [3.555, 3.728, 21.596], [0.727, 5.448, 15.484], [2.268, 2.895, 15.56], [3.828, 8.156, 16.383], [3.56, 7.228, 21.604], [7.514, 1.818, 14.872], [4.675, 1.98, 21.884], [7.339, 0.226, 22.991], [0.795, 1.979, 23.372], [9.927, 1.979, 21.896], [2.089, 3.726, 22.994], [5.757, 0.164, 19.158], [0.682, 3.32, 11.084], [8.808, 7.231, 21.599], [6.039, 5.479, 23.361], [2.089, 7.228, 22.995], [6.086, 7.226, 21.403], [0.838, 7.231, 21.41], [4.376, 5.349, 17.269], [3.559, 0.231, 21.597], [9.935, 7.478, 17.646], [6.145, 10.182, 17.106], [2.094, 0.227, 22.996], [3.05, 3.27, 18.187], [6.495, 8.618, 15.841], [9.341, 0.388, 17.112], [9.901, 2.02, 19.794], [5.124, 2.083, 19.709], [0.791, 5.482, 23.363], [4.687, 4.44, 14.866], [8.481, 5.481, 23.414], [4.673, 5.477, 21.886], [2.047, 4.635, 16.774], [6.043, 1.981, 23.358], [10.368, 9.251, 19.732], [10.167, 5.552, 19.815], [9.05, 0.244, 19.004], [5.048, 8.646, 19.603], [8.812, 0.228, 21.605], [0.838, 0.227, 21.415], [6.087, 0.227, 21.404], [6.125, 5.272, 16.128], [9.923, 5.481, 21.89], [2.445, 1.844, 20.403], [1.248, 1.132, 18.311], [7.361, 1.37, 18.554], [4.386, 5.733, 19.764], [6.787, 7.359, 19.413], [8.974, 6.346, 13.829], [7.598, 9.298, 19.359], [2.649, 3.707, 12.653], [0.658, 8.176, 15.186], [4.602, 1.739, 16.013], [3.797, 2.942, 14.206], [6.444, 6.823, 14.699], [8.163, 5.524, 16.505], [10.169, 9.895, 15.631], [5.191, 1.664, 13.372], [3.755, 0.256, 18.414], [5.977, 3.78, 11.769], [0.196, 4.614, 13.269], [8.668, 4.014, 18.495], [0.61, 7.243, 19.172], [7.144, 2.572, 12.966], [2.623, 8.773, 14.954]]}, "run_times": ["melt and quench of 2 cells with the learned potential PET-MAD, 64 runs (166 atoms): 2,000 to 5,212 s each on 4 vCPUs (AMD EPYC, Intel Xeon).", "r²SCAN relaxation, 128 runs (166 atoms): 101 to 847 s each on 16 vCPUs (AMD EPYC, Intel Xeon).", "HSE06 single point, 4 runs (166 atoms): 490 to 643 s each on 16 vCPUs (AMD EPYC)."]}